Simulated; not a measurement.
{"material": "Cu(001) on RuO₂(101) (rutile structure)", "family": "metal films on metallic oxides", "design": {"metal": "Cu(001)", "substrate": "RuO2(101)"}, "interface": "Cu(001) on RuO₂(101) (rutile structure)", "metal_structure": "fcc", "model": "A clean film on a clean face, at 0 K. It is strained to a common cell with at least six of its atoms to a layer, and never to a smaller one or a multiple of that, even where the two lattices match, so it usually meets the face at many different sites. The work of adhesion is the work to part them, or twice the metal's surface energy if that is less. The contact angle follows from it by the Young–Dupré equation.", "method": "r²SCAN+rVV10 with PAW at 450 eV, in the DFT code. The learned potential PET-MAD searched for the face's reconstruction and the film's placing, and DFT relaxed the lowest that it found, with the ceramic's lower half held and the film's outer layers rigid. There is no dipole correction. Each material's crystal and surface energy, and an insulator's band edges, were calculated once beforehand, and aren't among this design's timed runs.", "check_against_measurements": {"summary": "No measurement of wetting was found for these crystals, so the values are unchecked. On insulating oxides and halides, the same method's changes were 0.73 J/m² off, against 0.84 for predicting none.", "properties": {}}, "known_limit": "There is no Hubbard U, and no spin unless the metal is a magnet, so the oxide's metal ions at the cut face may be poorly described.", "work_of_adhesion_J_per_m2": 2.03, "work_to_part_J_per_m2": 2.03, "work_to_part_before_sides_relax_J_per_m2": 2.6, "work_to_part_by_PET_MAD_J_per_m2": 1.58, "contact_angle_degrees": 90, "metal_surface_energy_J_per_m2": 2.02, "ceramic_surface_energy_mean_of_both_faces_J_per_m2": 1.82, "first_layer_above_highest_ceramic_atom_angstrom": 1.57, "first_layer_to_nearest_ceramic_atom": {"Cu–O": {"least_angstrom": 1.87, "mean_angstrom": 2.14}, "Cu–Ru": {"least_angstrom": 2.61, "mean_angstrom": 2.77}}, "in_the_top_angstrom_of_a_cell_of_the_bare_face": "2 O and 2 Ru", "area_angstrom2": 72.9, "film_principal_strains": [0.022, -0.0625], "angle_as_laid_between_film_shortest_in_plane_bond_and_face_shortest_repeat_degrees": 22.1, "k_mesh": [5, 2, 1], "crystals": ["RuO₂ is indexed in P42/mnm, with a = 4.467 Å, c = 3.104 Å, as DFT relaxed it. It started from the Crystallography Open Database's entry 9007541, which PET-MAD relaxed first."], "structure_relaxed_by_PET_MAD": {"cell_angstrom": [[-5.439, 0.0, 0.0], [0.0, -13.401, 0.0], [0.0, 0.0, 27.27]], "elements": ["O", "O", "O", "O", "O", "O", "Ru", "Ru", "Ru", "Ru", "Ru", "Ru", "O", "O", "O", "O", "O", "O", "O", "O", "O", "O", "O", "O", "Ru", "Ru", "Ru", "Ru", "Ru", "Ru", "O", "O", "O", "O", "O", "O", "O", "O", "O", "O", "O", "O", "Ru", "Ru", "Ru", "Ru", "Ru", "Ru", "O", "O", "O", "O", "O", "O", "O", "O", "O", "O", "O", "O", "Ru", "Ru", "Ru", "Ru", "Ru", "Ru", "O", "O", "O", "O", "O", "O", "Cu", "Cu", "Cu", "Cu", "Cu", "Cu", "Cu", "Cu", "Cu", "Cu", "Cu", "Cu", "Cu", "Cu", "Cu", "Cu", "Cu", "Cu", "Cu", "Cu", "Cu", "Cu", "Cu", "Cu", "Cu", "Cu", "Cu", "Cu", "Cu", "Cu", "Cu", "Cu", "Cu", "Cu", "Cu", "Cu", "Cu", "Cu", "Cu", "Cu", "Cu", "Cu", "Cu", "Cu", "Cu", "Cu", "Cu", "Cu"], "positions_angstrom": [[-4.715, -5.763, 5.501], [-4.715, -1.296, 5.501], [-4.715, -10.23, 5.501], [-1.996, -5.409, 5.5], [-1.996, -0.942, 5.5], [-1.996, -9.876, 5.5], [-3.49, -9.053, 6.234], [-3.49, -4.586, 6.234], [-3.49, -0.119, 6.234], [-0.77, -6.584, 6.234], [-0.77, -2.117, 6.234], [-0.77, -11.05, 6.234], [-2.409, -7.6, 6.985], [-2.409, -3.133, 6.985], [-2.409, -12.066, 6.985], [-5.129, -8.037, 6.985], [-5.129, -3.57, 6.985], [-5.129, -12.504, 6.985], [-0.999, -5.828, 7.987], [-0.999, -1.361, 7.987], [-0.999, -10.294, 7.987], [-3.719, -5.341, 7.987], [-3.719, -0.874, 7.987], [-3.719, -9.808, 7.987], [-5.311, -8.917, 8.744], [-5.311, -4.45, 8.744], [-5.311, -13.384, 8.744], [-2.591, -6.719, 8.743], [-2.591, -2.252, 8.743], [-2.591, -11.186, 8.743], [-4.193, -7.57, 9.532], [-4.193, -3.103, 9.532], [-4.193, -12.037, 9.532], [-1.473, -8.065, 9.532], [-1.473, -3.598, 9.532], [-1.473, -12.532, 9.532], [-2.768, -5.842, 10.518], [-2.773, -1.38, 10.52], [-2.764, -10.31, 10.523], [-0.051, -5.33, 10.516], [-0.048, -0.858, 10.525], [-0.046, -9.792, 10.521], [-1.648, -8.932, 11.317], [-1.652, -4.464, 11.312], [-1.651, -0.01, 11.312], [-4.364, -6.707, 11.304], [-4.378, -2.23, 11.33], [-4.363, -11.163, 11.319], [-0.522, -7.561, 12.08], [-0.527, -3.098, 12.09], [-0.512, -12.03, 12.094], [-3.227, -8.065, 12.09], [-3.248, -3.602, 12.091], [-3.258, -12.561, 12.072], [-4.545, -5.844, 13.046], [-4.582, -1.388, 13.13], [-4.549, -10.274, 13.078], [-1.837, -5.309, 13.083], [-1.855, -0.913, 13.051], [-1.843, -9.792, 13.08], [-3.446, -8.932, 13.876], [-3.47, -4.493, 13.842], [-3.422, -13.424, 13.854], [-0.702, -6.652, 13.833], [-0.777, -2.261, 13.879], [-0.727, -11.15, 13.847], [-2.251, -7.522, 14.668], [-2.396, -3.09, 14.695], [-2.209, -12.108, 14.529], [-5.013, -8.038, 14.655], [-5.097, -3.717, 14.661], [-4.928, -12.458, 14.7], [-6.114, -8.829, 16.131], [-3.951, -7.424, 16.242], [-7.094, -6.513, 16.282], [-5.048, -10.943, 16.21], [-8.389, -9.681, 16.373], [-6.518, -14.092, 16.281], [-4.253, -13.211, 16.37], [-7.469, -11.858, 16.374], [-5.488, -16.232, 16.337], [-3.157, -15.279, 16.073], [-4.955, -18.614, 16.074], [-7.858, -17.65, 16.283], [-7.696, -8.065, 18.14], [-5.449, -6.928, 18.098], [-3.202, -5.829, 18.07], [-6.733, -10.278, 18.117], [-4.546, -9.16, 18.116], [-8.11, -13.642, 18.129], [-5.86, -12.513, 18.165], [-3.603, -11.396, 18.178], [-7.194, -15.864, 18.11], [-4.916, -14.753, 18.154], [-6.318, -18.11, 18.119], [-4.012, -16.99, 18.128], [-6.088, -8.608, 19.99], [-3.821, -7.491, 19.99], [-6.994, -6.375, 19.99], [-5.181, -10.842, 19.99], [-8.354, -9.725, 19.99], [-6.541, -14.192, 19.99], [-4.275, -13.075, 19.99], [-7.448, -11.958, 19.99], [-5.634, -16.425, 19.99], [-3.368, -15.308, 19.99], [-4.728, -18.659, 19.99], [-7.901, -17.542, 19.99], [-7.674, -8.05, 21.77], [-5.408, -6.933, 21.77], [-3.142, -5.816, 21.77], [-6.768, -10.283, 21.77], [-4.501, -9.166, 21.77], [-8.128, -13.633, 21.77], [-5.861, -12.517, 21.77], [-3.595, -11.4, 21.77], [-7.221, -15.867, 21.77], [-4.955, -14.75, 21.77], [-6.314, -18.1, 21.77], [-4.048, -16.984, 21.77]]}, "structure_relaxed_by_DFT": {"cell_angstrom": [[-5.439, 0.0, 0.0], [0.0, -13.401, 0.0], [0.0, 0.0, 27.27]], "elements": ["O", "O", "O", "O", "O", "O", "Ru", "Ru", "Ru", "Ru", "Ru", "Ru", "O", "O", "O", "O", "O", "O", "O", "O", "O", "O", "O", "O", "Ru", "Ru", "Ru", "Ru", "Ru", "Ru", "O", "O", "O", "O", "O", "O", "O", "O", "O", "O", "O", "O", "Ru", "Ru", "Ru", "Ru", "Ru", "Ru", "O", "O", "O", "O", "O", "O", "O", "O", "O", "O", "O", "O", "Ru", "Ru", "Ru", "Ru", "Ru", "Ru", "O", "O", "O", "O", "O", "O", "Cu", "Cu", "Cu", "Cu", "Cu", "Cu", "Cu", "Cu", "Cu", "Cu", "Cu", "Cu", "Cu", "Cu", "Cu", "Cu", "Cu", "Cu", "Cu", "Cu", "Cu", "Cu", "Cu", "Cu", "Cu", "Cu", "Cu", "Cu", "Cu", "Cu", "Cu", "Cu", "Cu", "Cu", "Cu", "Cu", "Cu", "Cu", "Cu", "Cu", "Cu", "Cu", "Cu", "Cu", "Cu", "Cu", "Cu", "Cu"], "positions_angstrom": [[-4.715, -5.763, 5.501], [-4.715, -1.296, 5.501], [-4.715, -10.23, 5.501], [-1.996, -5.409, 5.5], [-1.996, -0.942, 5.5], [-1.996, -9.876, 5.5], [-3.49, -9.053, 6.234], [-3.49, -4.586, 6.234], [-3.49, -0.119, 6.234], [-0.77, -6.584, 6.234], [-0.77, -2.117, 6.234], [-0.77, -11.05, 6.234], [-2.409, -7.6, 6.985], [-2.409, -3.133, 6.985], [-2.409, -12.066, 6.985], [-5.129, -8.037, 6.985], [-5.129, -3.57, 6.985], [-5.129, -12.504, 6.985], [-0.999, -5.828, 7.987], [-0.999, -1.361, 7.987], [-0.999, -10.294, 7.987], [-3.719, -5.341, 7.987], [-3.719, -0.874, 7.987], [-3.719, -9.808, 7.987], [-5.311, -8.917, 8.744], [-5.311, -4.45, 8.744], [-5.311, -13.384, 8.744], [-2.591, -6.719, 8.743], [-2.591, -2.252, 8.743], [-2.591, -11.186, 8.743], [-4.193, -7.57, 9.532], [-4.193, -3.103, 9.532], [-4.193, -12.037, 9.532], [-1.473, -8.065, 9.532], [-1.473, -3.598, 9.532], [-1.473, -12.532, 9.532], [-2.752, -5.838, 10.518], [-2.759, -1.376, 10.523], [-2.749, -10.304, 10.523], [-0.035, -5.327, 10.518], [-0.036, -0.862, 10.525], [-0.029, -9.793, 10.524], [-1.641, -8.93, 11.312], [-1.65, -4.463, 11.313], [-1.643, -0.014, 11.306], [-4.36, -6.703, 11.297], [-4.378, -2.233, 11.325], [-4.356, -11.16, 11.315], [-0.522, -7.556, 12.062], [-0.533, -3.097, 12.076], [-0.506, -12.032, 12.08], [-3.224, -8.061, 12.073], [-3.255, -3.604, 12.076], [-3.251, -12.553, 12.057], [-4.548, -5.847, 13.039], [-4.578, -1.387, 13.111], [-4.538, -10.283, 13.076], [-1.838, -5.308, 13.078], [-1.842, -0.896, 13.057], [-1.832, -9.779, 13.074], [-3.44, -8.93, 13.86], [-3.472, -4.503, 13.831], [-3.432, -13.416, 13.833], [-0.7, -6.647, 13.827], [-0.766, -2.241, 13.878], [-0.738, -11.146, 13.829], [-2.268, -7.509, 14.614], [-2.41, -3.082, 14.66], [-2.249, -12.078, 14.497], [-5.029, -8.057, 14.619], [-5.105, -3.705, 14.612], [-4.95, -12.468, 14.654], [-6.118, -8.799, 16.136], [-3.953, -7.462, 16.206], [-7.124, -6.483, 16.238], [-5.071, -10.912, 16.217], [-8.371, -9.705, 16.321], [-6.505, -14.124, 16.206], [-4.268, -13.167, 16.343], [-7.456, -11.887, 16.339], [-5.512, -16.292, 16.32], [-3.189, -15.267, 16.066], [-4.933, -18.642, 16.073], [-7.866, -17.617, 16.258], [-7.699, -8.067, 18.072], [-5.46, -6.946, 18.034], [-3.222, -5.834, 18.007], [-6.731, -10.279, 18.063], [-4.527, -9.169, 18.061], [-8.107, -13.655, 18.059], [-5.867, -12.523, 18.105], [-3.599, -11.406, 18.121], [-7.196, -15.871, 18.057], [-4.913, -14.758, 18.074], [-6.322, -18.123, 18.054], [-4.013, -16.993, 18.076], [-6.088, -8.615, 19.912], [-3.821, -7.499, 19.912], [-6.994, -6.382, 19.912], [-5.181, -10.849, 19.912], [-8.354, -9.732, 19.912], [-6.541, -14.199, 19.912], [-4.275, -13.082, 19.912], [-7.448, -11.966, 19.912], [-5.635, -16.432, 19.912], [-3.368, -15.316, 19.912], [-4.728, -18.666, 19.912], [-7.901, -17.549, 19.912], [-7.674, -8.057, 21.693], [-5.408, -6.94, 21.693], [-3.142, -5.824, 21.693], [-6.768, -10.29, 21.693], [-4.501, -9.174, 21.693], [-8.128, -13.641, 21.693], [-5.861, -12.524, 21.693], [-3.595, -11.407, 21.693], [-7.221, -15.874, 21.693], [-4.955, -14.757, 21.693], [-6.315, -18.108, 21.693], [-4.048, -16.991, 21.693]]}, "run_times": ["search of a film's placings with PET-MAD (120 atoms): 96 s on 16 vCPUs (AMD EPYC).", "r²SCAN+rVV10 relaxation of a slab, 5 runs (48 to 120 atoms): 30 to 388 s each on 16 vCPUs (AMD EPYC, Intel Xeon)."]}